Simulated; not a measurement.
{"formula": "Ba2Au3In5", "space_group": "Ibam", "property": "Mössbauer parameters", "of": {"nucleus": "197Au"}, "method": {"name": "r²SCAN", "program": "dft", "known_error": "Those of linear gold(I) were 11 to 38% too small, and those of square-planar gold(III) up to 1.9 mm/s off, most of all where the measured one is near zero."}, "notes": ["Spin–orbit coupling is left out, which can move the gradients at and beside Au and In. In our tests it moved some heavy elements' by next to nothing, and Bi's in Bi₂Se₃ by over half.", "The line was fitted to shifts from −1.47 to +2.45 mm/s, so one outside that range may be further off."], "caution": "Some of these results are doubtful; see the notes after them.", "values": {"sites": {"Au1": {"isomer_shift_mm_per_s": null, "quadrupole_splitting_mm_per_s": 0.33, "Vzz_1e21_V_per_m2": 2.99, "asymmetry": 0.49, "Vzz_axis": "along b"}, "Au2": {"isomer_shift_mm_per_s": null, "quadrupole_splitting_mm_per_s": -0.53, "Vzz_1e21_V_per_m2": -4.57, "asymmetry": 0.74, "Vzz_axis": "at 21° to its shortest bond (to In)"}}}, "structure": {"cell": {"a": 11.645, "b": 13.582, "c": 6.849}, "sites": [["Ba", "8j", 0.2463, 0.1266, 0], ["Au", "4a", 0, 0, 0.25], ["Au", "8j", 0.1319, 0.3789, 0], ["In", "4b", 0.5, 0, 0.25], ["In", "8g", 0, 0.2583, 0.25], ["In", "8j", 0.1312, 0.8819, 0]], "relaxed_in": "r²SCAN", "starting_structure": "a calculated one from the Alexandria database"}, "ground_state": {"method": "r²SCAN", "program": "dft", "energy_above_hull_meV_per_atom": 12, "magnetic_order": "none"}, "notes_on_the_results": {"notes": ["The parameters are for atoms at rest. Velocities are for the γ ray of 77.3 keV. The splitting has the sign of eQVzz, for the ground level's tabulated quadrupole moment Q of +547 mb (Stone, IAEA, INDC(NDS)-0833, 2021). A site's number counts its element's sites in the structure's order.", "At Au1 the isomer shift comes out as +3.33 mm/s.", "At Au2 the isomer shift comes out as +3.97 mm/s.", "At Au2, a coarser mesh of k-points changes the quadrupole splitting by 0.04 mm/s.", "By Löwdin's projections in the DFT code, Au1's d orbitals hold 9.67 electrons, and dxy + dx²−y² − (dxz + dyz)/2 − dz² is −0.01, with z along the axis of Vzz; Au2's d orbitals hold 9.63 electrons, and dxy + dx²−y² − (dxz + dyz)/2 − dz² is 0.00, with z along the axis of Vzz. These counts move charge from anions to cations, so they compare only between sites with like neighbours, and to about 0.03 electron. A positive imbalance makes Vzz more positive, but uneven p orbitals, which aren't counted, often outweigh it.", "The isomer shift is against a source in Pt, from the density at the nucleus by a straight line that is fitted to the measured shifts of 12 sites. It misses those by nearly a fifth of their range, so the shift isn't given as a value."]}, "run_times": {"this_property": ["r²SCAN single point with electric field gradients (20 atoms, 360 k-points): 3.3 min on 4 vCPUs (Intel Xeon).", "r²SCAN single point with electric field gradients on a coarser k-mesh as a check (20 atoms, 192 k-points): 2.2 min on 4 vCPUs (Intel Xeon).", "r²SCAN single point (20 atoms, 192 k-points): 36 s on 16 vCPUs (AMD EPYC).", "Together these used 32 vCPU-minutes."]}}